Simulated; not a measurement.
{"formula": "Ca2InSn", "space_group": "Fm-3m", "property": "orbital make-up of the electronic states", "method": {"name": "r²SCAN, with Löwdin's projections of the states", "program": "our DFT code", "known_error": "In our tests on 61 crystals, our DFT code and VASP agreed within 0.05 eV on a centre and 1 point on a share nine times in ten, but another choice of orbitals often changes a share by 10 to 60% of itself, and typically moves a centre by 0.1 eV, or by 0.3 for an early metal's d and 0.7 for a metal's p."}, "notes": ["Our DFT code projects the states on free atoms' orbitals, made orthogonal by Löwdin's method, and our own script averages over energy, so counts and shares are approximate.", "A shell's centre is the mean energy of the middle 80% of its filled states, over all its element's atoms, and its marks are the means around their 10% and 90% points. Its count includes its share of the bonds, so a formally empty shell has one too.", "Energies are from the Fermi level, and states are counted down to −17 eV. A shell may have gaps between its marks, so its centre is a mean and needn't be a level. Weight in a distant band can pull a mark far out, and the centre too.", "Densities of states are of both spins, and are converged to about 5%, except beside narrow peaks and in dips. Those at the Fermi level are averaged over about 0.1 eV, so beside a steep edge they take in its tail.", "The rest of the states lies in shells that aren't named, such as most elements' outer s, or in no orbital, as between the atoms. Most metals' empty p shells aren't projected on, so their neighbours' counts and shares take in part of that weight.", "The empty d shell of Ca is projected on for the shares, and not for the counts.", "The d shell of Ca is wide enough to take in part of the neighbours' states, so its weight at the Fermi level can be too high.", "These states are calculated without spin–orbit coupling, which would split In 5p and Sn 5p."], "structure": {"cell": {"a": 7.684}, "sites": [["Ca", "8c", 0.25, 0.25, 0.25], ["In", "4a", 0, 0, 0], ["Sn", "4b", 0.5, 0.5, 0.5]], "relaxed_in": "r²SCAN", "starting_structure": "a calculated one from the Alexandria database"}, "values": {"filled_shells": {"In 5s": {"electrons_per_atom": 1.7, "centre_eV": -5.38, "lower_mark_eV": -6.6, "upper_mark_eV": -1.9}, "In 5p": {"electrons_per_atom": 2.7, "centre_eV": -1.81, "lower_mark_eV": -4.7, "upper_mark_eV": -0.2}, "Sn 5s": {"electrons_per_atom": 1.7, "centre_eV": -7.31, "lower_mark_eV": -8.1, "upper_mark_eV": -4.0}, "Sn 5p": {"electrons_per_atom": 3.5, "centre_eV": -2.03, "lower_mark_eV": -4.2, "upper_mark_eV": -1.0}}, "states_at_the_fermi_level_per_eV_per_atom": 0.53, "mean_states_per_eV_per_atom_in_ranges_from_the_fermi_level": {"−1.5 to 0 eV": 0.41, "−0.3 to 0 eV": 0.57, "0 to 0.3 eV": 0.48, "0 to 1.5 eV": 0.59}, "shares_at_the_fermi_level_percent": {"In 5p": 42, "Ca 3d": 32, "Sn 5p": 14, "Sn 5s": 5, "In 5s": 2, "the rest": 6}, "states_at_the_fermi_level_per_eV_per_atom_of_its_element": {"Ca 3d": 0.33, "In 5s": 0.041, "In 5p": 0.89, "Sn 5s": 0.097, "Sn 5p": 0.29}}, "ground_state": {"method": "r²SCAN", "program": "our DFT code", "energy_above_hull_meV_per_atom": 80, "magnetic_order": "none"}, "notes_on_the_results": {"notes": ["Within 1.5 eV of the Fermi level the density of states, per eV and atom and averaged over about 0.1 eV, is highest (0.95) at the upper end of that range. Within 1.5 eV of the Fermi level it is lowest (0.16) at −0.65 eV.", "The remaining notes are on the crystal's structure and ground state.", "Another structure of this formula, one from Alexandria in space group P2_1/m, lies 62 meV per atom below the crystal."]}, "run_times": {"this_property": ["Our DFT code, r²SCAN single point with density of states, 2 runs (4 atoms, 8×8×8 k-mesh, 15×15×15 k-mesh for the density of states): 6 to 35 s each on 4 vCPUs.", "Of these, the runs added for the analysis of the shells (methods run: r²SCAN) used 24 vCPU-seconds.", "Of these, the runs added for the analysis of the Fermi level (methods run: r²SCAN) used 2.3 vCPU-minutes.", "A calculation may also rest on runs that weren't added for it."]}}